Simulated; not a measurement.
{"formula": "CaMg13", "space_group": "Fm-3c", "property": "electric field gradients and quadrupole couplings", "method": {"name": "r²SCAN", "program": "dft", "known_error": "In our tests on 74 crystals, 83 quadrupole couplings of various elements lay typically 10% from the measured ones, and within 25% four times in five, though small ones can be far off."}, "notes": ["The gradients are for atoms at rest. Vzz is the tensor's principal value of largest size. A coupling is the size of eQVzz/h, for the isotope's tabulated quadrupole moment Q (Stone, IAEA, INDC(NDS)-0833, 2021). A site's number counts its element's sites in the structure's order."], "structure": {"cell": {"a": 14.145}, "sites": [["Ca", "8a", 0.25, 0.25, 0.25], ["Mg", "8b", 0, 0, 0], ["Mg", "96i", 0, 0.1176, 0.1795]], "relaxed_in": "r²SCAN", "starting_structure": "a guess, made by putting other elements into another crystal's structure, and relaxing or resizing it with learned potentials"}, "values": {"sites": {"Ca": {"Vzz_1e21_V_per_m2": 0.0}, "Mg1": {"Vzz_1e21_V_per_m2": 0.0}, "Mg2": {"Vzz_1e21_V_per_m2": -0.67, "asymmetry": 0.07, "Vzz_axis": "at 36° to its shortest bond (to Mg)", "isotope": "25Mg", "quadrupole_coupling_size_MHz": 3.24, "highest_NQR_line_MHz": 0.972}}}, "ground_state": {"method": "r²SCAN", "program": "dft", "energy_above_hull_meV_per_atom": 57, "magnetic_order": "none"}, "run_times": {"this_property": ["r²SCAN single point with electric field gradients (28 atoms, 5×5×5 k-mesh): 5 s on 16 vCPUs (AMD EPYC).", "r²SCAN single point with electric field gradients (28 atoms, 4×4×4 k-mesh): 15 s on 4 vCPUs (AMD EPYC).", "Together these used 2.3 vCPU-minutes."]}}